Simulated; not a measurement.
{"formula": "Li2SmHoTe4", "space_group": "P2/m", "property": "refractive index and optical absorption", "method": {"name": "r²SCAN+rVV10 by independent particles, moved to HSE06's gap, without excitons, local fields, phonons or spin–orbit coupling", "program": "our DFT code", "known_error": "We have no test with 4f electrons held in the core, and in our tests on 54 other crystals with direct gaps over 1.2 eV, it missed the refractive index measured below the gap by 3% on average."}, "notes": ["If p, d or f levels of Te form a band edge, spin–orbit coupling mixes them, which can brighten a weak or forbidden transition, though not one that parity forbids. The 4f electrons of Sm and Ho are held in the core, so every transition from or to them is missing, and the real crystal can absorb light below these onsets.", "The onsets share the error of HSE06's gap. In our tests on six semiconductors with 4f electrons in the core, HSE06's gap was narrower than the measured one, mostly an edge of absorption, by 0.35 eV on average and by up to 0.6.", "The remaining notes are on the crystal's structure and ground state.", "Sm and Ho are calculated as trivalent, with their 4f electrons held in the core, so those moments and levels are left out. Their PAW files are pslibrary's, regenerated with an added f projector that was set by agreement with VASP.", "Sm's empty 4f level may really lie below the conduction band, and narrow the gap.", "Without spin–orbit coupling, a narrow gap in r²SCAN+rVV10 of a compound of Sb, Te, Hg or Tl can be too wide as well as too narrow.", "With spin–orbit coupling a gap in r²SCAN+rVV10 is usually too narrow, so it needn't be nearer the real one than the gap without.", "The ground state's values with spin–orbit coupling are our DFT code's without it, plus the changes that VASP finds in r²SCAN, since our DFT code can't add it with our PAW files that hold 4f electrons in the core."], "caution": "Some of these results are doubtful; see the notes after them.", "values": {"refractive_index_at_long_wavelengths": 2.79, "electronic_permittivity": 7.81, "refractive_index_at_589_nm": 3.22, "refractive_index_at_589_nm_by_polarisation": {"perpendicular to the bc plane": 3.04, "along b": 3.31, "along c": 3.31}, "birefringence_at_long_wavelengths": 0.135, "birefringence_at_589_nm": 0.275, "abbe_number": null, "onset_of_direct_absorption_at_1_per_μm_eV": 2.68, "onset_above_band_gap_eV": 1.24, "onset_of_direct_absorption_at_10_per_μm_eV": 2.76, "direct_absorption_at_589_nm_per_μm": 0.12, "efficiency_of_an_ideal_solar_cell_0.5_μm_thick_by_direct_absorption_percent": 7.2}, "structure": {"cell": {"a": 7.454, "b": 4.343, "c": 7.526, "beta": 109.64}, "sites": [["Li", "1a", 0, 0, 0], ["Li", "1f", 0, 0.5, 0.5], ["Sm", "1e", 0.5, 0.5, 0], ["Ho", "1g", 0.5, 0, 0.5], ["Te", "2m", 0.242, 0, 0.742], ["Te", "2n", 0.2449, 0.5, 0.2535]], "relaxed_in": "r²SCAN+rVV10", "starting_structure": "a calculated one from the Alexandria database"}, "ground_state": {"method": "r²SCAN+rVV10", "program": "our DFT code", "energy_above_hull_meV_per_atom": 2, "magnetic_order_without_4f_moments": "none"}, "notes_on_the_results": {"notes": ["Every transition is moved up by 0.31 eV, which makes the least direct gap 1.45 eV, as in HSE06. That is also its band gap.", "The transition across r²SCAN+rVV10's least direct gap, at Γ, is weak: its Kane energy 2|p|²/m is 0.02 eV, as a mean over polarisations. The first transition at that point whose mean Kane energy is 1 eV or more lies 1.32 eV higher.", "Direct absorption that is under 1 per μm, but can still matter in a thick piece, begins at the least direct gap of 1.45 eV.", "The polarisations' onsets lie close together: their spread, from where one reaches 1 per μm to where all do, is 0.06 eV.", "Up to 8 eV, the mean ε₂, smoothed by 0.1 eV, has peaks of 17 at 3.0 eV and 12 at 5.6 eV.", "Light of 589 nm lies above the direct gap, so the index there is the real part of a complex one, which we haven't tested and which can change fast with the wavelength. The mean index rises by 0.6358 from 656 to 486 nm, for an Abbe number of 3.5, which doesn't count, since the crystal absorbs at or near those wavelengths.", "Sunlight (AM1.5G) offers 31.0 mA/cm² above the band gap of 1.45 eV, of which a film 500 nm thick on a mirror, with no reflection at its front, absorbs 7.1. With only the radiative loss of a perfect absorber with that gap, a film's efficiency would be 7.2%.", "Spin–orbit coupling, which is left out, narrows the least direct gap by an estimated 0.28 eV, and may move the onsets by as much. The absorption at 589 nm could then be much stronger.", "The remaining notes are on the crystal's structure and ground state.", "The ground state's band edges weren't searched for again with spin–orbit coupling, so its gap with that may be too wide."]}, "run_times": {"this_property": ["Our DFT code, HSE06 single point with band energies (8 atoms, 72 k-points, bands at 1 k-point): 2.2 min on 16 vCPUs (Intel Xeon).", "Our DFT code, r²SCAN+rVV10 single point with independent-particle optics (8 atoms, 80 k-points, 98 bands, k·p interpolation between the k-points): 92 s on 4 vCPUs (Intel Xeon).", "Our DFT code, r²SCAN+rVV10 single point with independent-particle optics (8 atoms, 80 k-points, 1 k-point for the optics, 24 empty bands): 40 s on 4 vCPUs (Intel Xeon).", "Together these used 44 vCPU-minutes."]}}